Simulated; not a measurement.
{"series": "Wet etching of SiH₂(OH)–SiH₃, with 3 further water molecules", "what_changes": "the etchant", "about": "These values are gathered from the members' own records, and the series may have further members that aren't given here. A pair of members is compared in the methods that have both. The methods disagree on it if two put it in opposite orders, each by more than any stated margin, and it's otherwise too close to tell if one is within that margin. Signs are counted likewise. A percentage is null where the mean size is within the margin. Agreement between methods doesn't show that they're right.", "quantities": [{"quantity": "the free-energy barrier at 25 °C, in kJ/mol, as the largest rise from the separate reactants, their complex or an intermediate", "methods_and_checks": ["Each cluster is a free molecule, whose name gives the bond that breaks after a dash, or as atoms 1 and 2 of its SMILES, and one step's rate isn't a film's etch rate. The functionals' values are def2-TZVPD single points by PySCF 2.15.1, in SMD water unless another continuum is named, on B3LYP-D4's structures, which a learned potential proposed, and with B3LYP-D4's vibrations. Any CCSD(T) is Psi4 1.11's DLPNO, with MP2's correction to the basis limit and ωB97M-V's solvation. The separate reactants are the cluster alone, and the etchant with its waters, each at 1 mol/L but for water, which is pure. Every method's barrier is along the path whose top is the lowest found by ωB97M-V, though it may start from a minimum beside that path, and every method's highest free energy is on that same path, which needn't be the lowest by the other methods. These calculations missed their check against measurements. ωB97M-V's barriers are 13 kJ/mol (17%) off on average for molecules in water, and order 49 of 53 clearly different pairs rightly, but its differences are about as far off as the measured ones are large. Against films' etch rates it's 27 kJ/mol (30%) off for Si, Ge and their compounds, and 44 (54%) too low for metals' oxides. It orders only 24 of 35 clear pairs of films rightly, and wrongly makes nitride faster than silica in dilute HF, and Ge slower than Si in H₂O₂.", {"for": ["OH⁻", "H₃O⁺ (hydrolysis)", "water, helped by H₃PO₄", "water, helped by NH₃", "OH⁻ with N(CH₃)₄⁺"], "about": "Water's own path also runs in such a bath, so a barrier above water's doesn't mean that this etchant slows the step."}, {"for": ["H₃O⁺ (hydrolysis)"], "about": "H₃O⁺ has to stay beside the bond, and one of its own few waters attacks, so its barrier is probably higher than in a bath. "}, {"for": ["HF with H₃O⁺", "F⁻ with NH₄⁺", "HF₂⁻ with NH₄⁺", "OH⁻ with N(CH₃)₄⁺", "H₂O₂ with HF, as an oxidant", "H₂O₂ with F⁻, as an oxidant", "H₂O₂ with NH₃, as an oxidant", "H₂O₂ with HCl, as an oxidant", "peracetic acid with HF, as an oxidant", "H₂SO₅, as an oxidant"], "about": "The etchant's parts start together, and the cost of bringing them together from a dilute bath is left out."}, {"for": ["H₂O₂, as an oxidant", "HO₂⁻, as an oxidant", "peracetic acid, as an oxidant", "H₂O₂ with HF, as an oxidant", "H₂O₂ with F⁻, as an oxidant", "H₂O₂ with NH₃, as an oxidant", "H₂O₂ with HCl, as an oxidant", "peracetic acid with HF, as an oxidant", "H₂SO₅, as an oxidant"], "about": "In our oxidations by peroxides, ωB97M-V is on average 14 kJ/mol (about 12% of the barrier) above CCSD(T) at 100 highest saddles whose O–O is over 1.7 Å, by up to 49, but on average level with it at 292 shorter ones. So a barrier with a long O–O is probably too high, and its choice between two mechanisms with unlike O–O lengths is unreliable."}, {"for": ["H₂O₂, as an oxidant", "HO₂⁻, as an oxidant", "peracetic acid, as an oxidant", "H₂O₂ with HF, as an oxidant", "H₂O₂ with F⁻, as an oxidant", "H₂O₂ with NH₃, as an oxidant", "H₂O₂ with HCl, as an oxidant", "peracetic acid with HF, as an oxidant", "H₂SO₅, as an oxidant", "ClO⁻, as an oxidant"], "about": "The products' complex is the lowest oxidised form that was found, which may lie further steps beyond the last saddle."}, {"for": ["ClO⁻, as an oxidant"], "about": "The search sought only the transfer of the oxidant's O, and not of its Cl, which may be much faster."}], "members": [{"member": "water", "note": "Direct.", "ωB97M-V": 101.8, "PBE0-D3(BJ)": 101.2, "r²SCAN-D4": 98.8, "LC-ωPBE-D3(BJ)": 117.7, "CCSD(T)": 114.3, "ωB97M-V in C-PCM": 110.2}, {"member": "OH⁻", "note": "Associative.", "ωB97M-V": 50.0, "PBE0-D3(BJ)": 53.0, "r²SCAN-D4": 50.1, "LC-ωPBE-D3(BJ)": 51.5, "CCSD(T)": 58.5, "ωB97M-V in C-PCM": 47.8}, {"member": "H₃O⁺ (hydrolysis)", "note": "Direct.", "PBE0-D3(BJ)": 150.7, "r²SCAN-D4": 148.8, "LC-ωPBE-D3(BJ)": 168.4, "CCSD(T)": 163.3, "ωB97M-V in C-PCM": 170.6}, {"member": "HF", "note": "Associative.", "ωB97M-V": 82.5, "PBE0-D3(BJ)": 83.7, "r²SCAN-D4": 77.9, "LC-ωPBE-D3(BJ)": 99.1, "CCSD(T)": 94.9, "ωB97M-V in C-PCM": 92.2}, {"member": "F⁻", "note": "Associative.", "ωB97M-V": 48.2, "PBE0-D3(BJ)": 52.6, "r²SCAN-D4": 47.5, "LC-ωPBE-D3(BJ)": 70.6, "CCSD(T)": 58.2, "ωB97M-V in C-PCM": 41.5}, {"member": "HF₂⁻", "note": "Associative.", "ωB97M-V": 69.8, "PBE0-D3(BJ)": 70.0, "r²SCAN-D4": 62.4, "LC-ωPBE-D3(BJ)": 90.7, "CCSD(T)": 83.1, "ωB97M-V in C-PCM": 63.4}, {"member": "HF with H₃O⁺", "note": "Associative. Its zero leaves out the coming together of HF and H₃O⁺ from a dilute bath, whose free energy is +21 kJ/mol by ωB97M-V at 1 mol/L, from three waters round each.", "ωB97M-V": 105.4, "PBE0-D3(BJ)": 106.1, "r²SCAN-D4": 102.4, "LC-ωPBE-D3(BJ)": 119.7, "CCSD(T)": 115.2, "ωB97M-V in C-PCM": 121.3}, {"member": "F⁻ with NH₄⁺", "note": "Associative. Its zero leaves out the coming together of F⁻ and NH₄⁺ from a dilute bath, whose free energy is −6 kJ/mol by ωB97M-V at 1 mol/L, from three waters round each.", "ωB97M-V": 67.7, "PBE0-D3(BJ)": 69.1, "r²SCAN-D4": 67.3, "LC-ωPBE-D3(BJ)": 89.0, "CCSD(T)": 77.9, "ωB97M-V in C-PCM": 58.7}, {"member": "HF₂⁻ with NH₄⁺", "note": "Associative. Its zero leaves out the coming together of HF₂⁻ and NH₄⁺ from a dilute bath, whose free energy is +11 kJ/mol by ωB97M-V at 1 mol/L, from three waters round each. Its record lists a doubt.", "ωB97M-V": 72.7, "PBE0-D3(BJ)": 78.1, "r²SCAN-D4": 70.9, "LC-ωPBE-D3(BJ)": 90.4, "CCSD(T)": 80.1, "ωB97M-V in C-PCM": 79.5}, {"member": "water, helped by H₃PO₄", "note": "Direct.", "ωB97M-V": 114.4, "PBE0-D3(BJ)": 110.4, "r²SCAN-D4": 110.7, "LC-ωPBE-D3(BJ)": 129.0, "ωB97M-V in C-PCM": 118.5}, {"member": "water, helped by NH₃", "note": "Associative.", "ωB97M-V": 53.4, "PBE0-D3(BJ)": 52.7, "r²SCAN-D4": 51.0, "LC-ωPBE-D3(BJ)": 67.9, "CCSD(T)": 63.8, "ωB97M-V in C-PCM": 52.6}, {"member": "OH⁻ with N(CH₃)₄⁺", "note": "Associative. Its zero leaves out the coming together of C₄H₁₂N⁺ and OH⁻ from a dilute bath, whose free energy is +6 kJ/mol by ωB97M-V at 1 mol/L, from three waters round each.", "ωB97M-V": 53.2, "PBE0-D3(BJ)": 58.7, "r²SCAN-D4": 56.6, "LC-ωPBE-D3(BJ)": 56.4, "ωB97M-V in C-PCM": 49.9}, {"member": "NH₂O⁻", "note": "Associative.", "ωB97M-V": 27.2, "PBE0-D3(BJ)": 39.7, "r²SCAN-D4": 40.9, "LC-ωPBE-D3(BJ)": 44.5, "CCSD(T)": 32.7, "ωB97M-V in C-PCM": 30.3}, {"member": "H₂O₂, as an oxidant", "note": "Oxidation in several steps.", "ωB97M-V": 90.0, "PBE0-D3(BJ)": 74.0, "r²SCAN-D4": 58.1, "LC-ωPBE-D3(BJ)": 109.3, "CCSD(T)": 91.3, "ωB97M-V in C-PCM": 86.1}, {"member": "HO₂⁻, as an oxidant", "note": "Oxidation in several steps.", "ωB97M-V": 31.4, "PBE0-D3(BJ)": 33.9, "r²SCAN-D4": 30.0, "LC-ωPBE-D3(BJ)": 57.1, "CCSD(T)": 33.8, "ωB97M-V in C-PCM": 24.5}, {"member": "peracetic acid, as an oxidant", "note": "Oxidation in several steps.", "ωB97M-V": 84.6, "PBE0-D3(BJ)": 74.0, "r²SCAN-D4": 54.1, "LC-ωPBE-D3(BJ)": 101.8, "ωB97M-V in C-PCM": 91.7}, {"member": "H₂O₂ with HF, as an oxidant", "note": "Oxidation in several steps. Its zero leaves out the coming together of HF and H₂O₂ from a dilute bath, whose free energy is +10 kJ/mol by ωB97M-V at 1 mol/L, from three waters round each.", "ωB97M-V": 99.8, "PBE0-D3(BJ)": 83.8, "r²SCAN-D4": 53.4, "LC-ωPBE-D3(BJ)": 117.9, "CCSD(T)": 101.8, "ωB97M-V in C-PCM": 106.0}, {"member": "H₂O₂ with F⁻, as an oxidant", "note": "Oxidation in several steps. Its zero leaves out the coming together of F⁻ and H₂O₂ from a dilute bath, whose free energy is −6 kJ/mol by ωB97M-V at 1 mol/L, from three waters round each. Its record lists a doubt.", "ωB97M-V": 78.8, "PBE0-D3(BJ)": 67.8, "r²SCAN-D4": 63.5, "LC-ωPBE-D3(BJ)": 100.2, "CCSD(T)": 77.0, "ωB97M-V in C-PCM": 63.9}, {"member": "H₂O₂ with NH₃, as an oxidant", "note": "Oxidation in several steps. Its zero leaves out the coming together of NH₃ and H₂O₂ from a dilute bath, whose free energy is +3 kJ/mol by ωB97M-V at 1 mol/L, from three waters round each.", "ωB97M-V": 51.1, "PBE0-D3(BJ)": 44.8, "r²SCAN-D4": 29.0, "LC-ωPBE-D3(BJ)": 71.2, "CCSD(T)": 50.6, "ωB97M-V in C-PCM": 54.9}, {"member": "H₂O₂ with HCl, as an oxidant", "note": "Oxidation in several steps. Its zero leaves out the coming together of Cl⁻, H₃O⁺ and H₂O₂ from a dilute bath, whose free energy is +42 kJ/mol by ωB97M-V at 1 mol/L, from three waters round each.", "ωB97M-V": 93.2, "PBE0-D3(BJ)": 81.9, "r²SCAN-D4": 49.8, "LC-ωPBE-D3(BJ)": 112.5, "CCSD(T)": 89.7, "ωB97M-V in C-PCM": 91.2}, {"member": "peracetic acid with HF, as an oxidant", "note": "Oxidation in several steps. Its zero leaves out the coming together of C₂H₄O₃ and HF from a dilute bath, whose free energy is +7 kJ/mol by ωB97M-V at 1 mol/L, from three waters round each.", "ωB97M-V": 85.7, "PBE0-D3(BJ)": 71.2, "r²SCAN-D4": 55.9, "LC-ωPBE-D3(BJ)": 98.9, "ωB97M-V in C-PCM": 90.3}, {"member": "H₂SO₅, as an oxidant", "note": "Oxidation in several steps. Its zero leaves out the coming together of HSO₅⁻ and H₃O⁺ from a dilute bath, whose free energy is +20 kJ/mol by ωB97M-V at 1 mol/L, from three waters round each.", "ωB97M-V": 86.8, "PBE0-D3(BJ)": 71.8, "r²SCAN-D4": 53.4, "LC-ωPBE-D3(BJ)": 103.7, "ωB97M-V in C-PCM": 97.4}, {"member": "ClO⁻, as an oxidant", "note": "Oxidation in one step.", "ωB97M-V": 36.9, "PBE0-D3(BJ)": 41.3, "r²SCAN-D4": 34.0, "LC-ωPBE-D3(BJ)": 44.1, "CCSD(T)": 41.6, "ωB97M-V in C-PCM": 35.4}]}, {"quantity": "the path's highest free energy above the separate reactants at 25 °C, in kJ/mol", "methods_and_checks": ["Each cluster is a free molecule, whose name gives the bond that breaks after a dash, or as atoms 1 and 2 of its SMILES, and one step's rate isn't a film's etch rate. The functionals' values are def2-TZVPD single points by PySCF 2.15.1, in SMD water unless another continuum is named, on B3LYP-D4's structures, which a learned potential proposed, and with B3LYP-D4's vibrations. Any CCSD(T) is Psi4 1.11's DLPNO, with MP2's correction to the basis limit and ωB97M-V's solvation. The separate reactants are the cluster alone, and the etchant with its waters, each at 1 mol/L but for water, which is pure. Every method's barrier is along the path whose top is the lowest found by ωB97M-V, though it may start from a minimum beside that path, and every method's highest free energy is on that same path, which needn't be the lowest by the other methods. These calculations missed their check against measurements. ωB97M-V's barriers are 13 kJ/mol (17%) off on average for molecules in water, and order 49 of 53 clearly different pairs rightly, but its differences are about as far off as the measured ones are large. Against films' etch rates it's 27 kJ/mol (30%) off for Si, Ge and their compounds, and 44 (54%) too low for metals' oxides. It orders only 24 of 35 clear pairs of films rightly, and wrongly makes nitride faster than silica in dilute HF, and Ge slower than Si in H₂O₂.", {"for": ["OH⁻", "H₃O⁺ (hydrolysis)", "water, helped by H₃PO₄", "water, helped by NH₃", "OH⁻ with N(CH₃)₄⁺"], "about": "Water's own path also runs in such a bath, so a barrier above water's doesn't mean that this etchant slows the step."}, {"for": ["H₃O⁺ (hydrolysis)"], "about": "H₃O⁺ has to stay beside the bond, and one of its own few waters attacks, so its barrier is probably higher than in a bath. "}, {"for": ["HF with H₃O⁺", "F⁻ with NH₄⁺", "HF₂⁻ with NH₄⁺", "OH⁻ with N(CH₃)₄⁺", "H₂O₂ with HF, as an oxidant", "H₂O₂ with F⁻, as an oxidant", "H₂O₂ with NH₃, as an oxidant", "H₂O₂ with HCl, as an oxidant", "peracetic acid with HF, as an oxidant", "H₂SO₅, as an oxidant"], "about": "The etchant's parts start together, and the cost of bringing them together from a dilute bath is left out."}, {"for": ["H₂O₂, as an oxidant", "HO₂⁻, as an oxidant", "peracetic acid, as an oxidant", "H₂O₂ with HF, as an oxidant", "H₂O₂ with F⁻, as an oxidant", "H₂O₂ with NH₃, as an oxidant", "H₂O₂ with HCl, as an oxidant", "peracetic acid with HF, as an oxidant", "H₂SO₅, as an oxidant"], "about": "In our oxidations by peroxides, ωB97M-V is on average 14 kJ/mol (about 12% of the barrier) above CCSD(T) at 100 highest saddles whose O–O is over 1.7 Å, by up to 49, but on average level with it at 292 shorter ones. So a barrier with a long O–O is probably too high, and its choice between two mechanisms with unlike O–O lengths is unreliable."}, {"for": ["H₂O₂, as an oxidant", "HO₂⁻, as an oxidant", "peracetic acid, as an oxidant", "H₂O₂ with HF, as an oxidant", "H₂O₂ with F⁻, as an oxidant", "H₂O₂ with NH₃, as an oxidant", "H₂O₂ with HCl, as an oxidant", "peracetic acid with HF, as an oxidant", "H₂SO₅, as an oxidant", "ClO⁻, as an oxidant"], "about": "The products' complex is the lowest oxidised form that was found, which may lie further steps beyond the last saddle."}, {"for": ["ClO⁻, as an oxidant"], "about": "The search sought only the transfer of the oxidant's O, and not of its Cl, which may be much faster."}], "members": [{"member": "water", "ωB97M-V": 101.8, "PBE0-D3(BJ)": 101.2, "r²SCAN-D4": 98.8, "LC-ωPBE-D3(BJ)": 117.7, "CCSD(T)": 114.3, "ωB97M-V in C-PCM": 110.2}, {"member": "OH⁻", "PBE0-D3(BJ)": 42.2, "r²SCAN-D4": 33.4, "LC-ωPBE-D3(BJ)": 47.7, "CCSD(T)": 46.5, "ωB97M-V in C-PCM": 33.4}, {"member": "H₃O⁺ (hydrolysis)", "PBE0-D3(BJ)": 150.7, "r²SCAN-D4": 148.8, "LC-ωPBE-D3(BJ)": 168.4, "CCSD(T)": 163.3, "ωB97M-V in C-PCM": 170.6}, {"member": "HF", "ωB97M-V": 82.5, "PBE0-D3(BJ)": 83.7, "r²SCAN-D4": 77.9, "LC-ωPBE-D3(BJ)": 99.1, "CCSD(T)": 94.9, "ωB97M-V in C-PCM": 92.2}, {"member": "F⁻", "ωB97M-V": 48.2, "PBE0-D3(BJ)": 52.6, "r²SCAN-D4": 47.5, "LC-ωPBE-D3(BJ)": 70.6, "CCSD(T)": 58.2, "ωB97M-V in C-PCM": 41.5}, {"member": "HF₂⁻", "ωB97M-V": 69.8, "PBE0-D3(BJ)": 70.0, "r²SCAN-D4": 62.4, "LC-ωPBE-D3(BJ)": 90.7, "CCSD(T)": 83.1, "ωB97M-V in C-PCM": 63.4}, {"member": "HF with H₃O⁺", "ωB97M-V": 105.4, "PBE0-D3(BJ)": 106.1, "r²SCAN-D4": 102.4, "LC-ωPBE-D3(BJ)": 119.7, "CCSD(T)": 115.2, "ωB97M-V in C-PCM": 121.3}, {"member": "F⁻ with NH₄⁺", "ωB97M-V": 67.7, "PBE0-D3(BJ)": 69.1, "r²SCAN-D4": 67.3, "LC-ωPBE-D3(BJ)": 89.0, "CCSD(T)": 77.9, "ωB97M-V in C-PCM": 58.7}, {"member": "HF₂⁻ with NH₄⁺", "ωB97M-V": 72.7, "PBE0-D3(BJ)": 78.1, "r²SCAN-D4": 70.9, "LC-ωPBE-D3(BJ)": 90.4, "CCSD(T)": 80.1, "ωB97M-V in C-PCM": 79.5}, {"member": "water, helped by H₃PO₄", "ωB97M-V": 114.4, "PBE0-D3(BJ)": 110.4, "r²SCAN-D4": 110.7, "LC-ωPBE-D3(BJ)": 129.0, "ωB97M-V in C-PCM": 118.5}, {"member": "water, helped by NH₃", "ωB97M-V": 53.4, "PBE0-D3(BJ)": 52.7, "r²SCAN-D4": 51.0, "LC-ωPBE-D3(BJ)": 67.9, "CCSD(T)": 63.8, "ωB97M-V in C-PCM": 52.6}, {"member": "OH⁻ with N(CH₃)₄⁺", "ωB97M-V": 30.7, "PBE0-D3(BJ)": 33.6, "r²SCAN-D4": 30.6, "LC-ωPBE-D3(BJ)": 35.7, "ωB97M-V in C-PCM": 24.6}, {"member": "NH₂O⁻", "ωB97M-V": 17.8, "PBE0-D3(BJ)": 26.9, "r²SCAN-D4": 26.7, "LC-ωPBE-D3(BJ)": 39.1, "CCSD(T)": 22.7, "ωB97M-V in C-PCM": 16.2}, {"member": "H₂O₂, as an oxidant", "ωB97M-V": 90.0, "PBE0-D3(BJ)": 74.0, "r²SCAN-D4": 58.1, "LC-ωPBE-D3(BJ)": 109.3, "CCSD(T)": 91.3, "ωB97M-V in C-PCM": 86.1}, {"member": "HO₂⁻, as an oxidant", "ωB97M-V": 31.4, "PBE0-D3(BJ)": 32.0, "r²SCAN-D4": 25.8, "LC-ωPBE-D3(BJ)": 57.1, "CCSD(T)": 33.8, "ωB97M-V in C-PCM": 22.6}, {"member": "peracetic acid, as an oxidant", "ωB97M-V": 84.6, "PBE0-D3(BJ)": 74.0, "r²SCAN-D4": 54.1, "LC-ωPBE-D3(BJ)": 101.8, "ωB97M-V in C-PCM": 91.7}, {"member": "H₂O₂ with HF, as an oxidant", "ωB97M-V": 99.8, "PBE0-D3(BJ)": 83.8, "r²SCAN-D4": 53.4, "LC-ωPBE-D3(BJ)": 117.9, "CCSD(T)": 101.8, "ωB97M-V in C-PCM": 106.0}, {"member": "H₂O₂ with F⁻, as an oxidant", "ωB97M-V": 78.8, "PBE0-D3(BJ)": 67.8, "r²SCAN-D4": 63.5, "LC-ωPBE-D3(BJ)": 100.2, "CCSD(T)": 77.0, "ωB97M-V in C-PCM": 63.9}, {"member": "H₂O₂ with NH₃, as an oxidant", "ωB97M-V": 51.1, "PBE0-D3(BJ)": 44.8, "r²SCAN-D4": 29.0, "LC-ωPBE-D3(BJ)": 71.2, "CCSD(T)": 50.6, "ωB97M-V in C-PCM": 54.9}, {"member": "H₂O₂ with HCl, as an oxidant", "ωB97M-V": 93.2, "PBE0-D3(BJ)": 81.9, "r²SCAN-D4": 49.8, "LC-ωPBE-D3(BJ)": 112.5, "CCSD(T)": 89.7, "ωB97M-V in C-PCM": 91.2}, {"member": "peracetic acid with HF, as an oxidant", "ωB97M-V": 85.7, "PBE0-D3(BJ)": 71.2, "r²SCAN-D4": 55.9, "LC-ωPBE-D3(BJ)": 98.9, "ωB97M-V in C-PCM": 90.3}, {"member": "H₂SO₅, as an oxidant", "ωB97M-V": 86.8, "PBE0-D3(BJ)": 71.8, "r²SCAN-D4": 53.4, "LC-ωPBE-D3(BJ)": 103.7, "ωB97M-V in C-PCM": 97.4}, {"member": "ClO⁻, as an oxidant", "ωB97M-V": 36.9, "PBE0-D3(BJ)": 41.3, "r²SCAN-D4": 34.0, "LC-ωPBE-D3(BJ)": 44.1, "CCSD(T)": 41.6, "ωB97M-V in C-PCM": 35.4}]}, {"quantity": "the free energy of the whole reaction with the neutral reagent, between separate molecules with no explicit water at 25 °C, in kJ/mol", "methods_and_checks": ["Each cluster is a free molecule, whose name gives the bond that breaks after a dash, or as atoms 1 and 2 of its SMILES, and one step's rate isn't a film's etch rate. The functionals' values are def2-TZVPD single points by PySCF 2.15.1, in SMD water unless another continuum is named, on B3LYP-D4's structures, which a learned potential proposed, and with B3LYP-D4's vibrations. Any CCSD(T) is Psi4 1.11's DLPNO, with MP2's correction to the basis limit and ωB97M-V's solvation. The separate reactants are the cluster alone, and the etchant with its waters, each at 1 mol/L but for water, which is pure.", "Against eight measured equilibria, ωB97M-V's net reactions are 28 kJ/mol (109%) too favourable for the four in which HF replaces a borate's OH, and 6 (47%) off on average for the rest.", {"for": ["HF"], "about": "Against the NBS tables (Wagman et al., J. Phys. Chem. Ref. Data 11, Suppl. 2, 1982), ωB97M-V in SMD hydrates a lone HF 14 kJ/mol (43%) too weakly, and a water 4 kJ/mol (16%) too strongly, which by itself makes the side with HF too high."}], "members": [{"member": "water", "ωB97M-V": -119.4, "PBE0-D3(BJ)": -98.7, "r²SCAN-D4": -112.8, "LC-ωPBE-D3(BJ)": -105.2, "CCSD(T)": -114.3, "ωB97M-V in C-PCM": -123.4}, {"member": "HF", "ωB97M-V": -153.3, "PBE0-D3(BJ)": -130.8, "r²SCAN-D4": -148.1, "LC-ωPBE-D3(BJ)": -138.0, "CCSD(T)": -148.4, "ωB97M-V in C-PCM": -154.7}, {"member": "H₂O₂, as an oxidant", "ωB97M-V": -537.0, "PBE0-D3(BJ)": -510.4, "r²SCAN-D4": -525.4, "LC-ωPBE-D3(BJ)": -524.8, "CCSD(T)": -546.7, "ωB97M-V in C-PCM": -539.2}, {"member": "peracetic acid, as an oxidant", "ωB97M-V": -540.4, "PBE0-D3(BJ)": -511.4, "r²SCAN-D4": -519.3, "LC-ωPBE-D3(BJ)": -529.2, "CCSD(T)": -547.4, "ωB97M-V in C-PCM": -540.6}, {"member": "H₂SO₅, as an oxidant", "ωB97M-V": -559.2, "PBE0-D3(BJ)": -532.5, "r²SCAN-D4": -540.0, "LC-ωPBE-D3(BJ)": -550.5, "CCSD(T)": -566.6, "ωB97M-V in C-PCM": -560.4}], "agreement": {"margin": 4.0, "all methods": {"on_each_member's_sign": {"agree": 5, "disagree": 0}, "on_each_pair's_order": {"agree": 9, "disagree": 1}}, "PBE0-D3(BJ) against ωB97M-V": {"on_each_member's_sign": {"agree": 5, "disagree": 0}, "on_each_pair's_order": {"agree": 9, "disagree": 0, "too_close_to_tell": 1}, "mean_difference": 25.1, "mean_absolute_difference_as_percent_of_the_mean_size": 6.6, "mean_absolute_difference_in_changes_between_members_as_percent_of_their_mean_size": 1.6}, "r²SCAN-D4 against ωB97M-V": {"on_each_member's_sign": {"agree": 5, "disagree": 0}, "on_each_pair's_order": {"agree": 9, "disagree": 0, "too_close_to_tell": 1}, "mean_difference": 12.7, "mean_absolute_difference_as_percent_of_the_mean_size": 3.3, "mean_absolute_difference_in_changes_between_members_as_percent_of_their_mean_size": 3.5}, "LC-ωPBE-D3(BJ) against ωB97M-V": {"on_each_member's_sign": {"agree": 5, "disagree": 0}, "on_each_pair's_order": {"agree": 9, "disagree": 0, "too_close_to_tell": 1}, "mean_difference": 12.3, "mean_absolute_difference_as_percent_of_the_mean_size": 3.2, "mean_absolute_difference_in_changes_between_members_as_percent_of_their_mean_size": 1.3}, "CCSD(T) against ωB97M-V": {"on_each_member's_sign": {"agree": 5, "disagree": 0}, "on_each_pair's_order": {"agree": 9, "disagree": 0, "too_close_to_tell": 1}, "mean_difference": -2.82, "mean_absolute_difference_as_percent_of_the_mean_size": 1.8, "mean_absolute_difference_in_changes_between_members_as_percent_of_their_mean_size": 3.3}, "ωB97M-V in C-PCM against ωB97M-V": {"on_each_member's_sign": {"agree": 5, "disagree": 0}, "on_each_pair's_order": {"agree": 9, "disagree": 0, "too_close_to_tell": 1}, "mean_difference": -1.8, "mean_absolute_difference_as_percent_of_the_mean_size": 0.5, "mean_absolute_difference_in_changes_between_members_as_percent_of_their_mean_size": 0.7}}}]}